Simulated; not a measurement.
{"formula": "Sr4As2Te", "space_group": "Fd-3m", "property": "spin–orbit splittings at the band edges", "method": {"name": "r²SCAN with spin–orbit coupling", "program": "dft", "known_error": "In our tests on 11 semiconductors with no atom heavier than tellurium, r²SCAN's split-off energies were typically 5% under the measured ones (in Carrier and Wei, arXiv:cond-mat/0403409), while its gaps are usually too narrow, and its spin splittings have had only one test against measurement (Sakano et al., arXiv:1205.3005)."}, "notes": ["The bands, and so the gap, were made self-consistent with spin–orbit coupling, with no atom moved.", "The crystal has an inversion, which with time reversal keeps every level twofold, so no band's spins are split.", "The remaining notes are on the crystal's structure and ground state.", "The gap in r²SCAN+rVV10 is typically 20 to 30% too narrow, by our tests."], "values": {"r²SCAN_gap_without_the_coupling_eV": 1.58, "r²SCAN_gap_with_the_coupling_eV": 1.54, "valence_top_at": "Γ", "conduction_bottom_at": "Γ", "valence_spin_splitting_meV": 0, "valence_spin_splitting_coefficient_α_eV_Å": 0, "conduction_spin_splitting_meV": 0, "conduction_spin_splitting_coefficient_α_eV_Å": 0}, "structure": {"origin_choice": 2, "cell": {"a": 13.2}, "sites": [["Sr", "32e", 0.2333, 0.2333, 0.2333], ["As", "16c", 0, 0, 0], ["Te", "8b", 0.375, 0.375, 0.375]], "relaxed_in": "r²SCAN+rVV10", "starting_structure": "a calculated one from the Alexandria database"}, "ground_state": {"method": "r²SCAN+rVV10", "program": "dft", "energy_above_hull_meV_per_atom": 102, "magnetic_order": "none"}, "notes_on_the_results": {"notes": ["Without the coupling, the valence edge at L has three levels within 138 meV. With it, the second pair of levels there lies 102 meV lower than the first, and the third 185 meV lower. The closest fit to one threefold level has a split-off energy of 98 meV. That doesn't count as a value, since without the coupling another level lies only 201 meV beyond them, and may be among those pairs.", "Without the coupling, the conduction edge isn't a threefold level that lies clear of the other bands, so it gets no split-off energy.", "The remaining notes are on the crystal's structure and ground state.", "The crystal's relaxation began in space group I4_1/amd with 14 atoms in the primitive cell, and ended within 0.03 Å of the higher symmetry of space group Fd-3m."]}, "run_times": {"this_property": ["r²SCAN single point, 2 runs (14 atoms): 6 s (16 k-points) and 18 s (75 k-points) on 4 vCPUs (AMD EPYC).", "r²SCAN single point with band energies (14 atoms, 16 k-points, bands at 37 k-points): 12 s on 16 vCPUs (AMD EPYC).", "r²SCAN single point with band energies (14 atoms, 16 k-points, bands at 20 k-points): 25 s on 4 vCPUs (AMD EPYC).", "r²SCAN+SOC single point with band energies (14 atoms, 16 k-points, with a search for the band edges over many further k-points): 17 s on 16 vCPUs (AMD EPYC).", "Together these used 11 vCPU-minutes."]}}